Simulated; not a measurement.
{"material": "amorphous Ge₆₇Zr₂₂Ta₁₁ oxide", "family": "optical oxide films and glasses", "design": {"base": "Ge", "second": "Ta", "second_percent": 11, "third": "Zr", "third_percent": 22, "fourth": null, "fourth_percent": 0}, "nominal_atomic_percent": {"Ge": 21.93, "O": 67.27, "Ta": 3.6, "Zr": 7.2}, "method": "One cell of this glass, which learned potentials quenched from the melt and DFT then relaxed. One cell's values scatter about the glass's. Springs kept the hot anions from pairing. So fast a quench leaves more disorder than a real glass has, and the composition may really crystallise or unmix. VASP then calculated the cells in r²SCAN+rVV10 at one k-point, without spin. A cell counts as relaxed if no force is over 0.15 eV/Å. A learned potential proposes how the ions follow a strain or a field, and directions in which it slides are pinned. That can leave one cell's modulus a fifth too high. The moduli are Voigt's averages, an upper bound. Neighbours are counted within 1.32 times the cation's usual distance to its three nearest anions, and their means are over the cations. The mean bond length averages each kind of bond's median. The formation energy is from the elements' crystals and molecules, whose runs had their own cutoff and k-meshes, with no correction. The electrons' responses are plain r²SCAN's. The spectrum is of independent electrons on a finer mesh, with the empty bands raised by HSE06's shift. Tauc's line is fitted where α is 30,000 to 200,000 per cm, and no gap is given where it ends well below the cells' lowest transitions. The index is at 633 nm, from ε∞ in a finite field, with that spectrum's dispersion.", "check_against_measurements": {"summary": "Against measurements on dense films and bulk glasses of oxides and oxynitrides, this method's mean error, and its root-mean-square error in a change, were: density 1% low and 5% (45 cases); Young's modulus 18% low and 21% (29 cases); index 1% high and 3% (34 cases); dielectric constant κ 3% low and 37% (76 cases); Tauc gap 13% low and 23% (31 cases, and 1 with no value). Over amorphous materials of all sorts, they were 1% high and 2% for 50 bond lengths, and 1% high and 13% for 53 coordination numbers. No formation energy or thermal conductivity was compared.", "properties": {"density": {"bar": "met", "least_change_taken_as_resolved": "12%"}, "Young's modulus": {"bar": "missed, with an error in a change of 21% (23% among films), against a bar of 11% and 64% for predicting no change", "least_change_taken_as_resolved": "26%"}, "refractive index": {"bar": "missed, with an error in a change of 4.1% among films, against a bar of 3.5% and 19% for predicting no change", "least_change_taken_as_resolved": "7%"}, "dielectric constant κ": {"bar": "missed, with an error in a change of 37% (45% among films), against a bar of 15% and 90% for predicting no change", "least_change_taken_as_resolved": "57%"}, "Tauc gap": {"bar": "missed, with an error in a change of 23%, against a bar of 9% and 39% for predicting no change", "least_change_taken_as_resolved": "26%"}, "mean bond length": {"bar": "missed, with an error in a change of 2.7% among films, against a bar of 2% and 22% for predicting no change", "least_change_taken_as_resolved": "4%"}, "mean coordination number": {"bar": "missed, with an error in a change of 13% (15% among films), against a bar of 10% and 69% for predicting no change", "least_change_taken_as_resolved": "17%"}}}, "atoms_in_the_cell": {"Ge": 22, "O": 68, "Ta": 4, "Zr": 7}, "density_g_per_cm3": 4.269, "youngs_modulus_gpa": 61.74, "mean_coordination": 4.636, "mean_bond_length_angstrom": 1.866, "formation_energy_ev_per_atom": -2.297, "bulk_modulus_gpa": 41.786, "shear_modulus_gpa": 24.622, "failures": [], "structure_from_the_learned_potential": {"cubic_cell_side_angstrom": 11.647, "positions_angstrom": {"Ge": [[9.591, 5.72, 2.304], [7.891, 1.716, 9.331], [6.757, 4.615, 9.384], [2.05, 5.587, 1.478], [9.742, 4.735, 5.246], [8.736, 10.764, 3.095], [6.088, 0.791, 7.098], [1.23, 2.738, 0.899], [7.1, 5.811, 6.26], [11.369, 7.687, 4.321], [9.505, 7.8, 6.728], [1.288, 1.523, 9.759], [2.56, 6.041, 4.462], [7.737, 8.172, 2.13], [1.395, 8.912, 2.038], [3.805, 9.596, 0.263], [11.575, 6.744, 9.006], [3.322, 1.976, 3.524], [2.494, 6.479, 7.444], [8.697, 10.926, 6.166], [8.874, 8.907, 10.934], [9.578, 5.694, 10.875]], "O": [[7.091, 11.537, 5.981], [2.442, 2.352, 2.083], [10.94, 5.346, 9.847], [7.045, 11.11, 3.049], [4.835, 9.556, 4.696], [5.554, 5.616, 5.355], [0.42, 9.958, 8.374], [6.825, 0.486, 8.661], [8.212, 5.443, 9.832], [4.274, 3.247, 4.27], [2.471, 4.989, 3.093], [6.193, 4.959, 7.732], [8.88, 2.349, 8.058], [8.383, 9.254, 6.716], [4.33, 7.974, 11.484], [8.014, 6.464, 2.059], [11.391, 1.871, 0.931], [10.83, 8.761, 5.732], [7.931, 6.962, 7.383], [4.443, 0.197, 6.732], [3.005, 5.402, 6.086], [4.36, 0.638, 3.153], [8.895, 9.001, 3.145], [10.064, 6.501, 5.525], [8.167, 4.477, 5.92], [0.61, 0.895, 6.658], [2.279, 10.643, 6.303], [10.126, 10.105, 10.825], [10.28, 7.703, 8.286], [10.002, 11.594, 7.116], [8.852, 1.182, 10.662], [5.571, 8.004, 6.503], [9.739, 4.883, 0.767], [5.134, 10.544, 0.783], [3.271, 5.964, 8.93], [0.355, 0.209, 10.482], [9.686, 4.473, 3.52], [0.673, 9.056, 3.632], [0.494, 9.74, 0.84], [6.03, 2.435, 6.613], [9.7, 7.4, 11.247], [5.437, 9.885, 8.127], [6.117, 8.385, 2.819], [3.244, 5.537, 0.208], [5.612, 7.352, 9.261], [1.53, 7.221, 1.607], [2.317, 1.387, 4.813], [0.828, 4.449, 1.019], [7.893, 9.0, 9.501], [5.597, 5.128, 10.607], [1.013, 6.66, 4.923], [10.713, 6.964, 2.84], [9.492, 11.184, 4.62], [10.791, 3.607, 6.004], [0.849, 7.75, 10.058], [2.871, 8.119, 7.09], [3.228, 2.8, 6.963], [2.679, 10.033, 10.688], [2.054, 2.458, 11.008], [3.077, 9.523, 1.946], [3.819, 7.158, 4.059], [0.09, 2.47, 8.897], [7.39, 7.075, 4.854], [2.416, 0.851, 8.632], [6.775, 2.951, 9.835], [7.719, 9.032, 0.607], [9.549, 11.489, 1.792], [0.823, 6.092, 7.661]], "Ta": [[5.59, 7.646, 4.596], [2.59, 1.057, 6.692], [6.614, 8.444, 8.237], [4.245, 6.385, 10.487]], "Zr": [[5.187, 10.592, 2.801], [10.68, 2.097, 7.313], [4.717, 3.805, 6.092], [4.09, 9.662, 6.61], [0.262, 10.483, 6.623], [10.303, 0.425, 0.095], [0.717, 9.728, 10.43]]}}, "structure_relaxed_by_dft": {"cubic_cell_side_angstrom": 11.634, "positions_angstrom": {"Ge": [[9.58, 5.695, 2.29], [7.873, 1.706, 9.341], [6.739, 4.61, 9.363], [2.039, 5.591, 1.476], [9.733, 4.721, 5.237], [8.756, 10.747, 3.113], [6.072, 0.786, 7.1], [1.228, 2.749, 0.892], [7.087, 5.815, 6.238], [11.321, 7.665, 4.325], [9.482, 7.793, 6.737], [1.295, 1.525, 9.745], [2.548, 6.04, 4.456], [7.741, 8.161, 2.138], [1.379, 8.921, 2.047], [3.803, 9.588, 0.278], [11.567, 6.728, 9.0], [3.33, 1.99, 3.512], [2.486, 6.466, 7.432], [8.682, 10.921, 6.185], [8.878, 8.89, 10.921], [9.564, 5.669, 10.851]], "O": [[7.078, 11.532, 5.967], [2.449, 2.346, 2.065], [10.945, 5.321, 9.843], [7.066, 11.105, 3.054], [4.842, 9.552, 4.683], [5.541, 5.618, 5.315], [0.439, 9.944, 8.351], [6.819, 0.464, 8.658], [8.219, 5.422, 9.776], [4.283, 3.257, 4.264], [2.464, 4.981, 3.089], [6.167, 4.968, 7.708], [8.863, 2.353, 8.07], [8.36, 9.254, 6.735], [4.31, 7.959, 11.492], [7.999, 6.448, 2.055], [11.38, 1.87, 0.922], [10.791, 8.754, 5.741], [7.911, 6.958, 7.379], [4.43, 0.202, 6.704], [3.008, 5.392, 6.077], [4.369, 0.647, 3.158], [8.896, 8.977, 3.178], [10.05, 6.498, 5.512], [8.153, 4.471, 5.917], [0.606, 0.9, 6.65], [2.271, 10.641, 6.269], [10.134, 10.084, 10.783], [10.258, 7.684, 8.301], [9.987, 11.585, 7.142], [8.83, 1.16, 10.672], [5.559, 8.001, 6.492], [9.705, 4.846, 0.754], [5.146, 10.53, 0.79], [3.272, 5.95, 8.914], [0.368, 0.2, 10.465], [9.679, 4.45, 3.511], [0.64, 9.048, 3.64], [0.483, 9.742, 0.833], [6.034, 2.436, 6.63], [9.698, 7.377, 11.237], [5.423, 9.894, 8.104], [6.106, 8.375, 2.8], [3.237, 5.499, 0.212], [5.585, 7.355, 9.253], [1.542, 7.234, 1.594], [2.308, 1.399, 4.793], [0.801, 4.457, 1.026], [7.879, 8.987, 9.499], [5.605, 5.136, 10.609], [1.005, 6.66, 4.927], [10.709, 6.945, 2.815], [9.503, 11.176, 4.646], [10.788, 3.599, 6.001], [0.883, 7.73, 10.038], [2.853, 8.112, 7.076], [3.231, 2.806, 6.944], [2.69, 10.039, 10.676], [2.06, 2.468, 10.992], [3.067, 9.531, 1.962], [3.798, 7.17, 4.053], [0.085, 2.472, 8.898], [7.39, 7.072, 4.846], [2.421, 0.854, 8.614], [6.739, 2.942, 9.817], [7.738, 9.037, 0.62], [9.589, 11.445, 1.808], [0.813, 6.072, 7.643]], "Ta": [[5.58, 7.635, 4.579], [2.583, 1.064, 6.673], [6.6, 8.446, 8.228], [4.234, 6.374, 10.482]], "Zr": [[5.205, 10.588, 2.805], [10.66, 2.092, 7.313], [4.724, 3.81, 6.089], [4.074, 9.654, 6.592], [0.254, 10.469, 6.595], [10.306, 0.407, 0.097], [0.73, 9.714, 10.403]]}}, "run_times": ["melt and quench on the learned potential PET-MAD-S 1.6 (with VASP's single points, to correct its pressure), 6 runs (97 to 101 atoms): 6,823 to 13,607 s each on 4 vCPUs (AMD EPYC, Intel Xeon).", "r²SCAN+rVV10 relaxation in VASP, 6 runs (97 to 101 atoms): 485 to 2,442 s each on 16 vCPUs (AMD EPYC, Intel Xeon).", "r²SCAN response to a field in VASP, 4 runs (97 to 101 atoms): 1,902 to 3,336 s each on 16 vCPUs (AMD EPYC, Intel Xeon).", "r²SCAN+rVV10 force constants in VASP, 4 runs (97 to 101 atoms): 1,001 to 1,231 s each on 16 vCPUs (AMD EPYC, Intel Xeon).", "r²SCAN+rVV10 elastic constants in VASP, 6 runs (97 to 101 atoms): 1,698 to 3,103 s each on 16 vCPUs (AMD EPYC, Intel Xeon).", "HSE06 levels in VASP, 4 runs (97 to 101 atoms): 356 to 459 s each on 16 vCPUs (AMD EPYC).", "r²SCAN optical spectrum in VASP, 4 runs (97 to 101 atoms): 730 to 1,626 s each on 16 vCPUs (AMD EPYC, Intel Xeon)."]}